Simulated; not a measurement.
{"series": "Guests making the same hops into vacancies of amorphous Ru₄₆W₂₈N₂₆, in which only the guest changes", "guest": "P", "host": "amorphous Ru₄₆W₂₈N₂₆", "what": "One P atom on a site of Ru or W, hopping into a vacancy of that site's element beside it. A real glass needn't diffuse by vacancies, which can close up, above all when it's warm.", "method": "Plane-wave PAW DFT in our DFT code, in neutral cells at the host's own lattice, with a Gaussian smearing of 0.1 eV and no vibrational terms. r²SCAN relaxed the atoms to about 0.025 eV/Å, and ran climbing-image elastic bands to 0.06, at the one k-point (¼, ¼, ¼) and without the program's default test that a top has only one unstable direction. Its energies are single points with a search for lower electronic states, on a shifted 2×2×2 mesh, with a smooth cutoff centred on 510 eV, and are extrapolated to no smearing. PBEsol and RPBE have the same structures, scaled to the host's volume in that functional, with no relaxation or search of their own, so a very low barrier can come out negative. They start from r²SCAN's state, or for a foreign guest from V to Ni afresh, with a moment on it.", "search": "The learned potential PET-MAD-S 1.6 tried 24 random vacancies, each with up to three of its nearest like atoms. 22 stayed open at both ends of a hop with a barrier, and each took its easiest such hop. r²SCAN ran 12 of them for the host's own atom, and these are among those that it confirmed. So they aren't a fair sample of all its sites, and probably favour that atom over a guest. A guest starts from that atom's band. The potential also relaxed three bowed paths for it, and r²SCAN ran the lowest that went another way, if that was about as low. Other neighbours' hops, and the vacancy's way back round the guest, weren't tried.", "definitions": "The substitution energy is that of exchanging a host atom for the guest, with both elements as reservoirs. It and the binding count from any lower state to which the host relaxed once its atom was put back (host_settled_by_eV). A vacancy's formation energy is against its own element too. The binding is positive where the guest makes the vacancy cheaper to form. The barrier is the path's top over its start. The activation over the host's own atom is the guest's barrier, less that atom's on the same hop and less the binding. An element's reference is its crystal, relaxed in each functional: black P, which swells by over 30% in RPBE; hexagonal close-packed Ru; body-centred cubic W. A rate is (kT/h) exp(−barrier/kT), with that prefactor assumed, for a guest that is already at the start. It ignores the hop back, and so is no rate of diffusion. Neighbours lie within 0.45 Å of the sum of the two covalent radii. Charges and volumes are Bader's, and are null where the program warned of unstable basins at or beside the guest, and for Be, whose charges proved erratic. Moments are Hirshfeld's, and in a host that is otherwise no magnet a small one on the cell alone may be an artefact. atoms_near lists those within 3.6 Å of the guest, by their x, y and z from it in Å. band is at the one k-point, and gives each image's distance of the guest from its start in Å, and its energy in eV. Of the other bands, an unfinished one was usually stopped as too high, so its top is no saddle, and one to no well ends under 0.05 eV below its top. band's_warnings are the program's own codes. estimated_change_at_a_relaxed_volume_eV comes from the pressures and the bulk modulus, and isn't included in any value.", "lab_check": "This sort of host hasn't been checked. In metallic glasses, changes between guests in the main method's mean activation over the host's own atom missed those in measured activation energies of diffusion by 105% of their size.", "known_errors": "Sites differ, and one guest's barriers in one host scatter by a median 60% of their mean. A missed path leaves a barrier too high. Twice as many bowed paths from another seed moved 48 barriers by a mean of 0.000 eV (0.0% of their mean size). Going from the one k-point to the mesh moved 1309 barriers of voids and vacancies by a mean of 0.05 eV (5% of their mean size), and a 3×3×3 mesh then moved 16 voids' barriers by a mean of 0.02 eV (1% of their mean size). VASP's r²SCAN, on the same structures, differed from 23 barriers by a mean of 0.005 eV (0.5% of their mean size). The test of a top's order left 13 voids' barriers unchanged, 12 of them in metallic glasses. Three more, in trial cells of nitrides, gave no comparison, as the repeat found a lower start. No larger cell was tried.", "the_host": {"cells": "3 periodic cells with no surface, chosen from four or five for a low energy and no strong Bragg peak, though so small a cell can be partly ordered or demixed. Learned potentials quenched them from the melt (NEP89, under 1 GPa, at about 9 and 30 K/ps; PET-MAD-S 1.6 at about 200 K/ps), with springs to keep hot anions from pairing. The learned PET-MAD-S 1.6 annealed each briefly and kept whichever of 400 or more local disturbances, swaps of unlike atoms among them, lowered it, and r²SCAN relaxed it to about zero stress. Such a glass can still settle further, and a deposited film can be more porous, less pure or crystalline.", "atoms_in_a_cell": {"N": 28, "Ru": 50, "W": 30}, "in_r²SCAN_without_spin": {"density_g_cm3": 13.04, "one_cell's_rough_bulk_modulus_GPa": 260, "states_at_the_Fermi_level_per_eV_and_atom": 0.58, "mean_Bader_charges_e": {"N": -1.32, "Ru": -0.07, "W": 1.34}}}, "over_the_hops": {"on_Ru_sites": {"substitution_energy_eV": {"count": 2, "mean": {"r²SCAN": -1.11, "PBEsol": -1.14, "RPBE": -0.94}, "r²SCAN's_range": [-1.82, -0.4], "r²SCAN's_standard_error": 0.71, "methods'_agreement_beyond_0.05_eV": {"on_each_member's_sign": {"agree": 2, "disagree": 0}, "on_each_pair's_order": {"agree": 1, "disagree": 0}}}, "binding_to_the_vacancy_eV": null, "barrier_eV": {"count": 1, "mean": {"r²SCAN": 0.69, "PBEsol": 0.65, "RPBE": 0.6}, "methods'_agreement_beyond_0.05_eV": {"on_each_member's_sign": {"agree": 1, "disagree": 0}}}, "activation_over_the_host's_own_atom_eV": null}, "on_W_sites": {"substitution_energy_eV": {"count": 2, "mean": {"r²SCAN": 1.08, "PBEsol": 1.05, "RPBE": 1.12}, "r²SCAN's_range": [0.96, 1.2], "r²SCAN's_standard_error": 0.12, "methods'_agreement_beyond_0.05_eV": {"on_each_member's_sign": {"agree": 2, "disagree": 0}, "on_each_pair's_order": {"agree": 1, "disagree": 0}}}, "binding_to_the_vacancy_eV": {"count": 1, "mean": {"r²SCAN": 1.11, "PBEsol": 1.24, "RPBE": 1.03}, "methods'_agreement_beyond_0.05_eV": {"on_each_member's_sign": {"agree": 1, "disagree": 0}}}, "barrier_eV": {"count": 2, "mean": {"r²SCAN": 1.59, "PBEsol": 1.57, "RPBE": 1.57}, "r²SCAN's_range": [0.66, 2.53], "r²SCAN's_standard_error": 0.94, "methods'_agreement_beyond_0.05_eV": {"on_each_member's_sign": {"agree": 2, "disagree": 0}, "on_each_pair's_order": {"agree": 1, "disagree": 0}}}, "activation_over_the_host's_own_atom_eV": {"count": 1, "mean": {"r²SCAN": 0.25, "PBEsol": 0.26, "RPBE": 0.17}, "methods'_agreement_beyond_0.05_eV": {"on_each_member's_sign": {"agree": 1, "disagree": 0}}}}}, "hops": [{"hop": 1, "cell": 1, "between_sites_of": "W", "doubts": ["Some of these results are doubtful; see the notes after them."], "barrier_eV": {"r²SCAN": 2.53, "PBEsol": 2.52, "RPBE": 2.43}, "end_over_start_eV": {"r²SCAN": 1.79, "PBEsol": 1.9, "RPBE": 1.89}, "substitution_energy_eV": {"r²SCAN": 0.96, "PBEsol": 0.84, "RPBE": 1.04}, "binding_to_the_vacancy_eV": {"r²SCAN": 1.11, "PBEsol": 1.24, "RPBE": 1.03}, "activation_over_the_host's_own_atom_eV": {"r²SCAN": 0.25, "PBEsol": 0.26, "RPBE": 0.17}, "barrier_of_the_host's_own_atom_eV": {"r²SCAN": 1.16, "PBEsol": 1.02, "RPBE": 1.23}, "vacancy's_formation_energy_with_no_guest_eV": {"PBEsol": 1.94, "RPBE": 1.07}, "log10_of_the_hop's_rate_per_s": {"100 °C": {"r²SCAN": -21.2, "PBEsol": -21.2, "RPBE": -20.0, "spread": 1.2}, "400 °C": {"r²SCAN": -5.8, "PBEsol": -5.7, "RPBE": -5.1, "spread": 0.7}}, "in_r²SCAN": {"with_no_vacancy": {"distance_from_the_site_Å": 0.3, "neighbours": {"N": {"count": 2, "shortest_Å": 1.69, "mean_Å": 1.7}, "Ru": {"count": 3, "shortest_Å": 2.28, "mean_Å": 2.5}, "W": {"count": 2, "shortest_Å": 2.63, "mean_Å": 2.86}}, "charge_e": 1.5, "volume_Å³": 9.0, "moment_μB": 0.0}, "at_the_start": {"neighbours": {"N": {"count": 1, "shortest_Å": 1.69, "mean_Å": 1.69}, "Ru": {"count": 4, "shortest_Å": 2.3, "mean_Å": 2.57}, "W": {"count": 2, "shortest_Å": 2.44, "mean_Å": 2.6}}, "charge_e": 0.46, "volume_Å³": 12.6, "moment_μB": 0.0}, "at_the_top": {"neighbours": {"N": {"count": 2, "shortest_Å": 1.62, "mean_Å": 1.89}, "Ru": {"count": 1, "shortest_Å": 2.76, "mean_Å": 2.76}, "W": {"count": 2, "shortest_Å": 2.55, "mean_Å": 2.82}}, "charge_e": 0.99, "volume_Å³": 15.8, "moment_μB": 0.0}, "moving_most_across_the_top": "the guest", "at_the_end": {"neighbours": {"N": {"count": 2, "shortest_Å": 1.65, "mean_Å": 1.69}, "Ru": {"count": 1, "shortest_Å": 2.64, "mean_Å": 2.64}, "W": {"count": 1, "shortest_Å": 2.59, "mean_Å": 2.59}}, "charge_e": 1.53, "volume_Å³": 12.9, "moment_μB": 0.0}, "jump_Å": 3.04, "neighbours_left_behind": 5, "other_atoms_that_moved_over_1_Å": [], "band": [[0.0, 0.0], [0.6, 0.81], [1.1, 1.31], [1.0, 1.29], [0.6, 0.81], [0.3, 0.31], [1.4, 1.1], [2.1, 2.56], [2.8, 1.93], [3.0, 1.88]], "moved_with_spin": false, "rise_in_the_cell's_pressure_from_start_to_top_GPa": 0.51, "estimated_change_at_a_relaxed_volume_eV": {"barrier": 0.01}}, "notes_on_the_results": {"doubts": ["At the end, the guest lies over 1 Å from its place in the hop of the host's own atom."]}}, {"hop": 2, "cell": 1, "between_sites_of": "W", "no_binding": "The guest's places with and without the vacancy are 1.5 Å apart, so the difference between two sites might count as binding.", "barrier_eV": {"r²SCAN": 0.66, "PBEsol": 0.62, "RPBE": 0.7}, "substitution_energy_eV": {"r²SCAN": 1.2, "PBEsol": 1.26, "RPBE": 1.2}, "barrier_of_the_host's_own_atom_eV": {"r²SCAN": 1.44, "RPBE": 1.39}, "log10_of_the_hop's_rate_per_s": {"100 °C": {"r²SCAN": 4.0, "PBEsol": 4.6, "RPBE": 3.5, "spread": 1.1}, "400 °C": {"r²SCAN": 8.2, "PBEsol": 8.5, "RPBE": 7.9, "spread": 0.6}}, "in_r²SCAN": {"with_no_vacancy": {"distance_from_the_site_Å": 0.7, "neighbours": {"N": {"count": 1, "shortest_Å": 1.74, "mean_Å": 1.74}, "Ru": {"count": 4, "shortest_Å": 2.3, "mean_Å": 2.37}, "W": {"count": 2, "shortest_Å": 2.7, "mean_Å": 2.75}}, "charge_e": 0.61, "volume_Å³": 10.9, "moment_μB": 0.0}, "at_the_start": {"neighbours": {"N": {"count": 3, "shortest_Å": 1.62, "mean_Å": 1.65}, "Ru": {"count": 2, "shortest_Å": 2.31, "mean_Å": 2.47}, "W": {"count": 2, "shortest_Å": 2.99, "mean_Å": 3.04}}, "charge_e": 2.6, "volume_Å³": 6.9, "moment_μB": 0.0}, "at_the_top": {"neighbours": {"N": {"count": 3, "shortest_Å": 1.57, "mean_Å": 1.6}, "Ru": {"count": 2, "shortest_Å": 2.82, "mean_Å": 2.85}}, "charge_e": 3.11, "volume_Å³": 6.2, "moment_μB": 0.0}, "moving_most_across_the_top": "the guest", "jump_Å": 1.42, "neighbours_left_behind": 4, "other_atoms_that_moved_over_1_Å": [], "band": [[0.0, 0.0], [0.1, 0.06], [0.6, 0.67], [0.9, 0.06], [1.2, -0.54], [1.3, -0.56], [1.4, -0.59], [1.4, -0.56], [1.3, -0.81], [1.4, -0.58], [1.4, -0.59]], "band's_warnings": ["neb_end_point"], "moved_with_spin": false, "rise_in_the_cell's_pressure_from_start_to_top_GPa": -0.06, "estimated_change_at_a_relaxed_volume_eV": {"barrier": 0.0}}}, {"hop": 3, "cell": 2, "between_sites_of": "Ru", "no_barrier": "The guest hardly rests at its start, as its path rises by under 0.05 eV, on the band or in the single points.", "no_binding": "The pair falls from its start with hardly any barrier, so that is no resting place.", "substitution_energy_eV": {"r²SCAN": -0.4, "PBEsol": -0.47, "RPBE": -0.29}, "barrier_of_the_host's_own_atom_eV": {"r²SCAN": 1.18, "PBEsol": 1.12, "RPBE": 1.26}, "vacancy's_formation_energy_with_no_guest_eV": {"r²SCAN": 0.17, "PBEsol": 0.48, "RPBE": 0.08}, "in_r²SCAN": {"with_no_vacancy": {"distance_from_the_site_Å": 0.3, "neighbours": {"Ru": {"count": 5, "shortest_Å": 2.41, "mean_Å": 2.5}, "W": {"count": 3, "shortest_Å": 2.52, "mean_Å": 2.64}}, "charge_e": -0.45, "volume_Å³": 13.5, "moment_μB": 0.0}, "at_the_start": {"neighbours": {"N": {"count": 1, "shortest_Å": 1.73, "mean_Å": 1.73}, "Ru": {"count": 4, "shortest_Å": 2.44, "mean_Å": 2.57}, "W": {"count": 3, "shortest_Å": 2.73, "mean_Å": 2.81}}, "charge_e": 0.37, "volume_Å³": 13.3, "moment_μB": 0.0}}}, {"hop": 4, "cell": 3, "between_sites_of": "Ru", "no_binding": "Beside the vacancy the guest led to an arrangement that is lower for the host's own atom too, and that gain would count as binding.", "doubts": ["Some of these results are doubtful; see the notes after them."], "barrier_eV": {"r²SCAN": 0.69, "PBEsol": 0.65, "RPBE": 0.6}, "end_over_start_eV": {"r²SCAN": 0.07, "PBEsol": 0.26, "RPBE": 0.02}, "substitution_energy_eV": {"r²SCAN": -1.82, "PBEsol": -1.81, "RPBE": -1.59}, "barrier_of_the_host's_own_atom_eV": {"r²SCAN": 0.61, "PBEsol": 0.64, "RPBE": 0.46}, "log10_of_the_hop's_rate_per_s": {"100 °C": {"r²SCAN": 3.6, "PBEsol": 4.1, "RPBE": 4.8, "spread": 1.2}, "400 °C": {"r²SCAN": 8.0, "PBEsol": 8.3, "RPBE": 8.7, "spread": 0.7}}, "host_settled_by_eV": {"r²SCAN": 0.26}, "in_r²SCAN": {"with_no_vacancy": {"distance_from_the_site_Å": 0.6, "neighbours": {"Ru": {"count": 4, "shortest_Å": 2.29, "mean_Å": 2.36}, "W": {"count": 3, "shortest_Å": 2.83, "mean_Å": 2.91}}, "charge_e": -0.38, "volume_Å³": 15.5, "moment_μB": 0.0}, "at_the_start": {"neighbours": {"Ru": {"count": 3, "shortest_Å": 2.3, "mean_Å": 2.38}, "W": {"count": 4, "shortest_Å": 2.77, "mean_Å": 2.92}}, "charge_e": -0.46, "volume_Å³": 17.1, "moment_μB": 0.0, "atoms_near": "Ru 2.01 -0.22 -1.09; Ru -0.87 2.23 -0.02; Ru 1.58 1.67 0.83; W 1.09 -2.48 0.59; W -2.65 -0.04 -0.86; N -2.55 -1.31 0.67; W 2.20 -0.35 1.99; Ru 0.57 -2.14 -2.01; N -1.64 -0.02 -2.54; N 0.63 -1.59 2.60; W -1.26 -1.94 2.11; W 1.27 2.42 -1.85; N 2.88 -1.63 0.46; N -0.83 -3.38 0.74; Ru 1.05 0.04 -3.43"}, "at_the_top": {"neighbours": {"Ru": {"count": 3, "shortest_Å": 2.25, "mean_Å": 2.5}, "W": {"count": 3, "shortest_Å": 2.59, "mean_Å": 2.84}}, "charge_e": -0.37, "volume_Å³": 16.9, "moment_μB": 0.0}, "moving_most_across_the_top": "the guest", "at_the_end": {"neighbours": {"Ru": {"count": 6, "shortest_Å": 2.32, "mean_Å": 2.5}, "W": {"count": 3, "shortest_Å": 2.85, "mean_Å": 2.91}}, "charge_e": -0.35, "volume_Å³": 14.7, "moment_μB": 0.0}, "jump_Å": 2.74, "neighbours_left_behind": 5, "other_atoms_that_moved_over_1_Å": [], "band": [[0.0, 0.0], [0.0, -0.05], [0.3, 0.14], [1.2, 0.68], [1.9, 0.44], [2.4, 0.43], [2.6, 0.15], [2.7, -0.03], [2.7, 0.09]], "band's_warnings": ["neb_end_point"], "other_bands'_tops_eV": ["0.68"], "moved_with_spin": false, "rise_in_the_cell's_pressure_from_start_to_top_GPa": -0.04, "estimated_change_at_a_relaxed_volume_eV": {"barrier": 0.0}}, "notes_on_the_results": {"doubts": ["At the start, a host atom lies over 1 Å from its place in the hop of the host's own atom.", "At the end, a host atom lies over 1 Å from its place in the hop of the host's own atom."]}}], "run_times": ["r²SCAN relaxations and elastic bands in our DFT code, for a hop into a vacancy, 3 runs (107 atoms): 35 to 79 s each on one H200.", "searches for lower electronic states, and single points in r²SCAN, PBEsol and RPBE, in our DFT code, 6 runs (107 to 108 atoms): 39 to 167 s each on one H200.", "a search for paths on the learned potential PET-MAD-S 1.6, 4 runs (107 atoms): 486 to 679 s each on 4 vCPUs (AMD EPYC).", "r²SCAN relaxations and elastic bands in our DFT code, for a hop into a vacancy, 5 runs (107 atoms): 40 to 217 s each on one H100.", "searches for lower electronic states, and single points in r²SCAN, PBEsol and RPBE, in our DFT code, 10 runs (107 to 108 atoms): 39 to 127 s each on one H100.", "r²SCAN relaxations in our DFT code, of a guest on the host's site, 4 runs (108 atoms): 272 to 565 s each on 8 vCPUs (AMD EPYC 9755).", "r²SCAN relaxation of an element's crystal in our DFT code, 3 runs (1 to 4 atoms): 9 to 27 s each on 8 vCPUs (AMD EPYC).", "PBEsol relaxation of an element's crystal in our DFT code, 3 runs (1 to 4 atoms): 7 to 21 s each on 8 vCPUs (AMD EPYC).", "RPBE relaxation of an element's crystal in our DFT code, 3 runs (1 to 4 atoms): 8 to 36 s each on 8 vCPUs (AMD EPYC)."]}